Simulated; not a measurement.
{"formula": "Cs5Au3F", "space_group": "I4/mcm", "property": "relaxed structure and formation energy", "method": {"name": "r²SCAN", "program": "our DFT code", "known_error": "On alloys and other crystals with few anions or none in our tests, it missed measured formation enthalpies by 0.05 eV per atom and volumes by 1.5% on average. Its competing phases and elements may have used any of our builds. Put on one zero, their energies agreed within 0.13 meV per atom in nine of ten, but about one magnetic run in fifty ended in another state."}, "notes": ["A learned potential took the relaxation's first steps, and DFT finished it. No distortion of lower symmetry was looked for, except any that an order of spins or orbitals brings, so the crystal may be unstable against one.", "The values with spin–orbit coupling rest on a further run, with no atom moved. All the others leave it out. In our tests on six compounds, our DFT code and VASP differed by 0.01 eV per atom on average in the coupling's effect on the formation energy.", "The hull is built from a list of measured and predicted phases of these elements, in the same method. Most of those were relaxed by a learned potential and then loosely by DFT, which in a few left the potential's cell as it was.", "In our tests the cohesive energies of 22 transition metals missed by 0.4 eV per atom on average, and a compound carries its elements' errors in proportion.", "The states at the Fermi level are averaged over about 0.1 eV.", "A label such as Cs1 counts that element's sites, in the structure's order.", "The formation energy is relative to bcc Cs, fcc Au and F₂ molecules.", "Our list of phases has no other structure of this formula, so none was compared."], "values": {"formation_energy_eV_per_atom": -0.86, "energy_above_hull_meV_per_atom": 26, "cohesive_energy_eV_per_atom": 2.48, "band_gap_eV": 0.0, "states_at_fermi_level_per_eV_per_atom": 0.55, "unenhanced_sommerfeld_coefficient_mJ_per_K2_per_mol_of_atoms": 1.3, "density_g_per_cm3": 5.7, "volume_Å3_per_atom": 41.24, "magnetic_order": "none", "formation_energy_with_spin_orbit_eV_per_atom": -0.831, "band_gap_with_spin_orbit_eV": 0.0, "states_at_fermi_level_with_spin_orbit_per_eV_per_atom": 0.57, "dimensions_of_bonding": 3, "is_polar": false, "nearest_neighbours_Å": {"Cs–F": 2.79, "Au–Au": 2.89, "Cs–Au": 3.68}, "neighbours": {"Cs1": "6 Au (4 at 3.73 and 2 at 4.37 Å) and 8 Cs at 4.31 Å", "Cs2": "1 F at 2.79 Å, 5 Au (2 at 3.68, 2 at 3.87 and 1 at 3.90 Å) and 4 Cs (1 at 4.17, 2 at 4.31 and 1 at 4.32 Å)", "Au1": "10 Cs (8 at 3.87 and 2 at 4.37 Å)", "Au2": "1 Au at 2.89 Å and 6 Cs (4 at 3.68 and 2 at 3.73 Å)", "F": "4 Cs at 2.79 Å [FCs₄ tetrahedron, angles 101 to 114°]"}, "lowest_mixture_of_other_formulas": [{"formula": "Cs5Au4", "space_group": "Pnma", "share_of_atoms": 0.75, "formation_energy_eV_per_atom": -0.335, "structure_is_by_analogy": true}, {"formula": "CsF", "space_group": "Fm-3m", "share_of_atoms": 0.222, "formation_energy_eV_per_atom": -2.856, "structure_is_from": "the Materials Project"}, {"formula": "Cs", "share_of_atoms": 0.028}], "energy_above_that_mixture_meV_per_atom": 26}, "structure": {"cell": {"a": 9.215, "c": 17.484}, "sites": [["Cs", "4c", 0, 0, 0], ["Cs", "16l", 0.1657, 0.6657, 0.1487], ["Au", "4a", 0, 0, 0.25], ["Au", "8h", 0.389, 0.889, 0], ["F", "4b", 0, 0.5, 0.25]], "relaxed_in": "r²SCAN", "before_relaxation": {"source": "a calculated one from the Alexandria database", "space_group": "I4/mcm", "cell": {"a": 9.434, "c": 17.784}, "sites": [["Cs", "4c", 0, 0, 0], ["Cs", "16l", 0.1626, 0.6626, 0.1484], ["Au", "4a", 0, 0, 0.25], ["Au", "8h", 0.3882, 0.8882, 0], ["F", "4b", 0, 0.5, 0.25]]}}, "notes_on_the_results": {"notes": ["The relaxed crystal is itself among the listed phases, one from Alexandria.", "No lower state came from starting with parallel spins."]}, "run_times": {"relaxation_and_ground_state": ["The learned potential PET-MAD, first guess at the structure, which DFT may not use (18 atoms): 10 s on 4 vCPUs (AMD EPYC).", "Our DFT code, r²SCAN single point, 2 runs (18 atoms): 29 s (16 k-points, spin-polarised) and 31 s (75 k-points, light settings) on 4 vCPUs (Intel Xeon).", "Our DFT code, r²SCAN single point, 2 runs (18 atoms, 75 k-points, spin-polarised, light settings): 18 s each on 16 vCPUs (Intel Xeon).", "Our DFT code, r²SCAN relaxation, 2 runs (18 atoms): 11 s (75 k-points, 6 steps) and 21 s (147 k-points, 2 steps) on 16 vCPUs.", "Our DFT code, r²SCAN single point with band energies (18 atoms, 75 k-points, bands at 38 k-points): 13 s on 16 vCPUs (AMD EPYC).", "Our DFT code, r²SCAN single point with density of states (18 atoms, 32 k-points, 256-point k-mesh for the density of states): 13 s on 16 vCPUs (AMD EPYC).", "Our DFT code, r²SCAN+SOC single point with density of states (18 atoms, 32 k-points, 256-point k-mesh for the density of states): 23 s on 16 vCPUs (AMD EPYC).", "Together these used 36 vCPU-minutes."]}}